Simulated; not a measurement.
{"formula": "PtInF6", "space_group": "P-1", "property": "refractive index and optical absorption", "method": {"name": "r²SCAN by independent particles, moved to HSE06's gap, without excitons, local fields, phonons or spin–orbit coupling", "program": "dft", "known_error": "We have no test on magnets, and in our tests on 54 other crystals with direct gaps over 1.2 eV, it missed the refractive index measured below the gap by 3% on average."}, "notes": ["Spin–orbit coupling, which is left out, may change the gap and this spectrum.", "The onsets share the error of HSE06's gap. In our one test on a magnet of a 4d or 5d metal HSE06's gap was about 2 eV wider than the measured one, and in 44 magnetic insulators of 3d metals it missed by 0.7 eV on average.", "The remaining notes are on the crystal's structure and ground state.", "With spin–orbit coupling a gap in r²SCAN is usually too narrow, so it needn't be nearer the real one than the gap without.", "The magnetic orders were compared without spin–orbit coupling, which is strong on Pt, and can change which is lowest.", "r²SCAN can choose the wrong magnetic order, or give one to a crystal that really has none."], "caution": "Some of these results are doubtful; see the notes after them.", "structure": {"cell": {"a": 5.022, "b": 5.111, "c": 5.601, "alpha": 89.51, "beta": 64.25, "gamma": 62.04}, "sites": [["Pt", "1a", 0, 0, 0], ["In", "1g", 0, 0.5, 0.5], ["F", "2i", 0.1462, 0.0969, 0.2463], ["F", "2i", 0.1668, 0.2333, 0.7544], ["F", "2i", 0.4807, 0.4216, 0.2618]], "relaxed_in": "r²SCAN", "starting_structure": "a calculated one from the Alexandria database"}, "values": {"refractive_index_at_long_wavelengths": 1.67, "electronic_permittivity": 2.8, "refractive_index_at_589_nm": 1.71, "refractive_index_at_589_nm_by_polarisation": {"at 49° from c": 1.68, "at 35° from b": 1.69, "at 57° from c": 1.75}, "birefringence_at_long_wavelengths": 0.056, "birefringence_at_589_nm": 0.076, "abbe_number": 22, "onset_of_direct_absorption_at_1_per_μm_eV": 3.13, "onset_above_band_gap_eV": 0.32, "onset_of_direct_absorption_at_10_per_μm_eV": 4.51, "direct_absorption_at_589_nm_per_μm": 0, "efficiency_of_an_ideal_solar_cell_0.5_μm_thick_by_direct_absorption_percent": 3.4}, "ground_state": {"method": "r²SCAN", "program": "dft", "energy_above_hull_meV_per_atom": 71, "magnetic_order": "antiferromagnetic"}, "notes_on_the_results": {"notes": ["Every transition is moved up by 1.43 eV, which makes the least direct gap 2.81 eV, as in HSE06. That is also its band gap.", "The transition across r²SCAN's least direct gap is forbidden or nearly so: its Kane energy 2|p|²/m is under 0.01 eV. No transition at that point up to 3.0 eV higher has a mean Kane energy of 1 eV.", "Direct absorption that is under 1 per μm, but can still matter in a thick piece, begins at the least direct gap of 2.81 eV.", "Some polarisation reaches 1 per μm at 3.07 eV, and at 3.23 eV all of them do, a spread of 0.16 eV. The first polarisation lies at 42° from c and the last at 49° from a, 74° apart.", "Up to 10 eV, the mean ε₂, smoothed by 0.1 eV, has peaks of 0.45 at 3.6 eV, 0.61 at 4.5 eV, 2.5 at 6.5 eV and 2.9 at 8.6 eV.", "Sunlight (AM1.5G) offers 3.0 mA/cm² above the band gap of 2.81 eV, of which a film 500 nm thick on a mirror, with no reflection at its front, absorbs 1.5. With only the radiative loss of a perfect absorber with that gap, a film's efficiency would be 3.4%. That is as uncertain as the absorption near the edge.", "The shift exceeds the gap that it corrects, so the strength of the absorption near the edge is uncertain. Where that absorption is strong, the index is uncertain too, even at long wavelengths. In a magnet one shift for all transitions is crude, and those within an ion's own shell, which colour many such crystals, are missing. If p, d or f levels of Pt form a band edge, spin–orbit coupling mixes them, which can brighten a weak or forbidden transition, though not one that parity forbids, and can shrink the spread between polarisations.", "The remaining notes are on the crystal's structure and ground state.", "Without a U, the gap in r²SCAN of a compound with moments on an open d shell can be several times too narrow."]}, "run_times": {"this_property": ["HSE06 single point (16 atoms, 32 k-points, spin-polarised): 24 s on 16 vCPUs (AMD EPYC).", "r²SCAN single point with independent-particle optics, 2 runs (16 atoms, 192 k-points, spin-polarised): 37 s (1 k-point for the optics, 31 empty bands) and 11 min (58 empty bands, k·p interpolation between the k-points) on 16 vCPUs (AMD EPYC).", "Together these used 3.1 vCPU-hours."]}}